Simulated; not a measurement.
{"material": "amorphous Ge₁₅S₅₀Se₃₅", "nominal_atomic_percent": {"Ge": 15.0, "S": 50.0, "Se": 35.0}, "how_its_cells_were_made": "A learned potential (a NEP) cooled 6 melts of about 100 atoms (starting temperature 1200 K) at 0.7 K/ps, under 0.3 GPa, and another, PET-MAD, annealed them. VASP, in r²SCAN+rVV10 without spin, then relaxed each glass's atoms and volume at 0 K. The melts were cooled under a load, which was chosen to bring six trial glasses near their measured densities. So fast a quench leaves more disorder than a real glass has, and the composition may really crystallise or unmix.", "cell": "Number 4 of 6. One cell's values scatter about the glass's.", "atoms_in_the_cell": {"Ge": 15, "S": 50, "Se": 35}, "structure": {"method": "A learned potential's quench, last relaxed in r²SCAN+rVV10 by our DFT code.", "cubic_cell_side_angstrom": 14.15, "positions_angstrom": {"Ge": [[8.13, 13.68, 6.55], [11.03, 5.03, 5.22], [12.56, 9.13, 1.88], [3.63, 13.97, 0.1], [10.14, 0.48, 0.98], [0.16, 10.19, 9.92], [13.78, 3.09, 11.34], [8.44, 13.23, 12.44], [2.92, 1.89, 12.32], [13.58, 2.63, 4.3], [0.21, 10.31, 13.37], [13.88, 13.42, 5.16], [9.11, 6.64, 2.99], [11.27, 1.09, 11.99], [11.06, 11.89, 6.12]], "S": [[8.9, 7.67, 9.38], [11.76, 2.97, 5.56], [11.88, 12.89, 7.94], [5.43, 12.98, 1.04], [10.47, 11.59, 0.05], [2.8, 13.8, 12.15], [11.24, 5.87, 3.15], [8.6, 11.22, 13.39], [8.11, 1.55, 3.56], [9.62, 13.12, 4.97], [5.79, 11.26, 11.86], [11.87, 6.53, 6.64], [2.79, 2.56, 5.5], [10.16, 12.57, 1.84], [0.83, 2.79, 6.07], [2.05, 3.94, 2.23], [8.47, 1.77, 6.96], [12.07, 0.75, 14.03], [10.99, 9.85, 10.43], [0.62, 4.16, 9.64], [5.22, 9.57, 1.64], [12.48, 9.16, 9.14], [6.08, 13.46, 5.61], [11.83, 8.04, 0.08], [10.01, 8.21, 11.08], [12.86, 11.45, 4.88], [6.21, 6.3, 13.11], [7.13, 5.52, 11.49], [7.83, 5.47, 1.59], [10.16, 13.56, 11.06], [8.18, 10.62, 7.01], [0.98, 2.73, 13.08], [13.0, 1.17, 10.57], [13.53, 11.04, 1.15], [8.3, 0.75, 13.88], [1.96, 2.65, 9.2], [10.14, 10.01, 6.9], [13.2, 0.57, 3.48], [1.57, 8.61, 10.68], [4.28, 1.97, 14.08], [8.92, 2.04, 8.91], [5.95, 8.73, 3.32], [8.14, 12.24, 8.29], [8.27, 6.83, 5.03], [1.52, 9.67, 3.29], [10.76, 9.61, 3.15], [13.08, 0.19, 7.09], [5.85, 6.35, 7.6], [10.3, 3.11, 11.82], [2.45, 0.43, 3.25]], "Se": [[6.4, 2.36, 2.43], [6.21, 4.65, 2.89], [0.01, 7.98, 3.21], [1.64, 13.78, 1.35], [1.17, 11.12, 7.94], [4.19, 7.49, 8.72], [4.98, 4.44, 7.25], [3.76, 3.08, 10.44], [2.72, 9.13, 5.02], [3.67, 4.53, 5.15], [5.0, 0.44, 7.18], [13.89, 4.09, 2.47], [6.89, 3.26, 11.78], [5.04, 9.62, 8.63], [6.38, 13.32, 11.26], [1.83, 13.27, 8.55], [12.05, 4.34, 12.39], [13.76, 8.0, 13.13], [2.59, 5.78, 1.29], [6.75, 2.34, 9.68], [2.56, 10.37, 13.64], [4.18, 7.08, 12.62], [9.15, 8.76, 1.93], [9.95, 2.24, 2.53], [9.32, 5.54, 9.06], [2.11, 13.1, 4.84], [13.76, 11.77, 11.58], [6.62, 9.79, 10.44], [8.69, 4.7, 5.51], [4.15, 13.25, 8.92], [11.6, 5.41, 8.53], [4.49, 11.56, 2.43], [3.09, 10.11, 11.32], [2.69, 5.35, 13.03], [4.26, 7.55, 4.19]]}}, "density": {"method": "The volume that VASP's r²SCAN+rVV10 gave after the learned potential's quench.", "known_error": "It was about 4% under the measured density in 32 chalcogenide glasses and films.", "g_per_cm3": 3.2}, "thermal_conductivity": {"method": "Calculated by the harmonic theory of Allen and Feldman, in r²SCAN+rVV10 without spin, by our plane-wave PAW DFT code. That relaxed the cell's atoms again at its volume, to 0.003 eV/Å, and found its force constants by perturbation theory, at 300 eV and Γ. They were interpolated to 4×4×4 wavevectors, with the long-ranged forces of the Born charges. A mode's diffusivity sums its couplings to the others by the heat flux, and we gave that sum's delta function a Gaussian's standard deviation of 0.51 meV, which is four spacings of the lower half of the modes. The modes have Bose–Einstein statistics, and the structure is frozen at every temperature. Anharmonicity, the long free paths of sound waves, any electrons' heat and a film's interfaces are left out.", "known_error": "It usually reads low, and it failed its check on changes. For about 35 chalcogenide glasses and films at room temperature, it gave a median of about 0.75 of the measured value, and 0.6 to 1.15 for eight in ten. Most bulk selenides read about 0.7, as did Ge₂Sb₂Te₅, the best-measured film, while one laboratory's films and two Te-rich glasses mostly read high. It followed the changes among bulk Ge–Ga–Se glasses, but among like tellurides it did worse than assuming none. Other temperatures are unchecked, and many such glasses soften or crystallise below 600 K.", "at_300_k_w_per_m_k": 0.136, "along_x_y_and_z_at_300_k_w_per_m_k": [0.156, 0.117, 0.134], "by_temperature_w_per_m_k": {"100 K": 0.122, "150 K": 0.129, "200 K": 0.133, "250 K": 0.135, "300 K": 0.136, "400 K": 0.137, "500 K": 0.138, "600 K": 0.138}}, "dielectric_response": {"method": "Perturbation theory in r²SCAN+rVV10 by our DFT code, on one shifted k-point, with the ions' part from the harmonic modes at Γ. One soft mode can dominate that part in a cell.", "known_error": "These weren't checked against measurements, and defect levels in a quenched cell's gap can inflate them. In 99 chalcogenide cells the electronic constant was a median 6% above that of a method in VASP, and the static one 9%.", "electronic_dielectric_constant": 5.51, "static_dielectric_constant": 6.68, "mean_born_charges_e": {"Ge": 2.48, "S": -0.67, "Se": -0.1}}, "run_times": ["r²SCAN+rVV10 relaxation, perturbation theory with a field and Allen–Feldman sums in our DFT code (100 atoms): 832 s on 16 vCPUs (AMD EPYC)."]}